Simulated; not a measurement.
{"formula": "Li2BaV2O7", "space_group": "R32", "property": "Bader charges", "method": {"name": "r²SCAN, with Bader's analysis of the density", "program": "our DFT code", "known_error": "In our tests on over 100 crystals, our DFT code's and VASP's mean charges of an element differed by 0.01 e in the median, and by about 0.3 e at most, in perchlorates, where our DFT code's match a calculation with all the electrons."}, "notes": ["A Bader charge is not an oxidation state: in a salt it's usually smaller, and in an alloy it also counts how the atoms share the space.", "Our own script averages the atoms' charges, and gives any maximum of the density on a bond between two like atoms of a non-metal or metalloid to those atoms.", "The remaining notes are on the crystal's structure and ground state.", "In a chromate or an alkali metal's vanadate, the gap in r²SCAN can be too wide, as four were by 15 to 23% in our tests."], "structure": {"cell": {"a": 5.535, "c": 23.909}, "sites": [["Li", "6c", 0, 0, 0.2526], ["Ba", "3a", 0, 0, 0], ["V", "6c", 0, 0, 0.4256], ["O", "3b", 0, 0, 0.5], ["O", "18f", 0.0276, 0.4046, 0.0682]], "relaxed_in": "r²SCAN", "starting_structure": "a calculated one from the Alexandria database"}, "values": {"mean_charges_e": {"Li": 0.9, "Ba": 1.69, "V": 2.27, "O": -1.15}, "mean_basin_volumes_Å3": {"Li": 3.5, "Ba": 25.9, "V": 7.8, "O": 19.7}}, "ground_state": {"method": "r²SCAN", "program": "our DFT code", "energy_above_hull_meV_per_atom": 54, "magnetic_order": "none"}, "notes_on_the_results": {"notes": ["The basins leave out 12% of the cell, where the density is under 0.001 electrons per bohr³."]}, "run_times": {"this_property": ["Our DFT code, r²SCAN single point with Bader charges (12 atoms, 196 k-points): 32 s on 4 vCPUs (Intel Xeon)."]}}